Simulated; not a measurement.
{"formula": "Li2PtIn", "space_group": "F-43m", "property": "surface energy and work function", "of": {"face": "(1 0 0)", "termination": "half a plane of LiIn, with LiPt at 1.58 Å beneath it as cut"}, "method": {"name": "r²SCAN on a slab", "program": "dft", "known_error": "In our r²SCAN tests, work functions were 0.2 eV too low on average and up to 0.7 (37 faces of 16 crystals), and five elements' mean surface energies within 21% of measurement; compounds' are untested."}, "notes": ["The surface stress is rough: in our test on one face of a metal, it went from 0.8 to 1.9 N/m with the mesh and the thickness.", "The cut leaves half of one plane on each side, and a face that ends in a whole plane can have very different values.", "The cut breaks 30.0 Li–In (2.74 to 3.16 Å), 20.0 Li–Pt (2.74 to 3.16 Å), 10.0 Li–Li (2.74 Å) and 10.0 Pt–In (2.74 Å) bonds per nm², for the two new faces together.", "The slab is bare and stoichiometric. A learned potential (PET-OMat) chose its cut and starting positions, from which r²SCAN relaxed it. A reconstruction may have been missed, and no other thickness was tried.", "The values leave out spin–orbit coupling."], "values": {"surface_energy_J_per_m2": 1.08, "work_function_eV": 3.43, "tensile_surface_stress_averaged_over_directions_N_per_m": 0.9, "outer_atoms_move_out_from_slab_middle_A": {"Li": -0.07, "In": -0.24}}, "structure": {"cell": {"a": 6.327}, "sites": [["Li", "4a", 0, 0, 0], ["Li", "4c", 0.25, 0.25, 0.25], ["Pt", "4b", 0.5, 0.5, 0.5], ["In", "4d", 0.75, 0.75, 0.75]], "relaxed_in": "r²SCAN", "starting_structure": "a calculated one from the Materials Project", "slab": {"atoms": 40, "thickness_A": 15.8, "surface_cell": {"a": 6.33, "b": 6.33, "gamma": 90.0}}}, "ground_state": {"method": "r²SCAN", "program": "dft", "energy_above_hull_meV_per_atom": 0, "magnetic_order": "none"}, "notes_on_the_results": {"notes": ["Another cut of this face gives 1.07 J/m², as the mean of its two sides."]}, "run_times": {"this_property": ["The learned potential PET-OMat, first guess at the structure, which DFT may not use (4 atoms): 11 s on 4 vCPUs (AMD EPYC).", "The learned potential PET-OMat, screening and relaxations of candidate slabs, 3 runs (at most 112 atoms): from 19 s (1 face) to 1.9 min (8 faces) on 16 vCPUs (AMD EPYC), summing to 2.9 min.", "r²SCAN relaxation in a fixed cell, 2 runs (cell with vacuum, 4 steps): 27 s (16 atoms, 81 k-points) and 4.9 min (28 atoms, 54 k-points) on 4 vCPUs.", "r²SCAN relaxation in a fixed cell, 3 runs (cell with vacuum, 4 steps): from 23 s (20 atoms, 81 k-points) to 60 s (40 atoms, 36 k-points) on 16 vCPUs, summing to 1.9 min.", "r²SCAN single point, 3 runs (cell with vacuum): from 10 s (16 atoms, 169 k-points) to 2.5 min (40 atoms, 81 k-points) on 16 vCPUs (Intel Xeon), summing to 3.2 min.", "r²SCAN single point, 7 runs: from 39 s (4 atoms, 3,042 k-points) to 5.0 min (32 atoms, 91 k-points, cell with vacuum) on 4 vCPUs, summing to 15 min.", "Together these used 3.5 vCPU-hours.", "These runs were for 5 cuts of its faces together."]}}